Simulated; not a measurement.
{"series": "Splitting the dimer of MMe4, in the gas", "what_changes": "the central atom, M", "about": "These values are gathered from the members' own records, and the series may have further members that aren't given here. A pair of members is compared in the methods that have both. The methods disagree on it if two put it in opposite orders, each by more than any stated margin, and it's otherwise too close to tell if one is within that margin. Signs are counted likewise. A percentage is null where the mean size is within the margin. Agreement between methods doesn't show that they're right.", "quantities": [{"quantity": "the reaction's enthalpy at 298 K, in kJ/mol", "methods_and_checks": ["Single points, in Gaussian bases, on PBE0-D3(BJ) structures, with shared vibrational and spin–orbit terms. CCSD(T) is in a triple-zeta basis, with MP2's correction to quadruple zeta. A member may never have been made. The check that follows covers only the members that are marked as within it. On 20 measured enthalpies of splitting dimers (halides of Li, Na, K, Al, Ga, In, Sn and Fe, and Al2Me6), ωB97M-V is off by a mean of 5 kJ/mol (3.1%), and passes the marks that were set beforehand."], "members": [{"member": "TiMe4", "note": "The dimer is bridged by 2 Me. ωB97M-V's reaction energy is 33 kJ/mol below CCSD(T)'s 50 (both electronic), so the main value is unsure.", "ωB97M-V": 2.6, "PBE0-D3(BJ)": 7.0, "r²SCAN-D4": 0.0, "ωB97M(2)": 25.8, "CCSD(T)": 35.4}, {"member": "ZrMe4", "note": "The dimer is bridged by 2 Me.", "ωB97M-V": 46.4, "PBE0-D3(BJ)": 41.2, "r²SCAN-D4": 36.8, "ωB97M(2)": 54.9, "CCSD(T)": 60.8}, {"member": "HfMe4", "note": "The dimer is bridged by 2 Me.", "ωB97M-V": 40.4, "PBE0-D3(BJ)": 33.5, "r²SCAN-D4": 31.6, "ωB97M(2)": 53.8, "CCSD(T)": 51.2}, {"member": "VMe4", "note": "The lowest dimer found is a loose pair, with no bonded bridge. In ωB97M-V, [VMe4]2 is a mixture of spins (⟨S²⟩ is 1.03, against 0.00 for a pure singlet), and its energy isn't corrected for that. In ωB97M-V the triplet of [VMe4]2 is only 0 kJ/mol higher, which is too little to be sure of its spin.", "ωB97M-V": 7.2, "PBE0-D3(BJ)": 10.1, "r²SCAN-D4": 5.1, "ωB97M(2)": 6.8}], "agreement": {"margin": 4.0, "all methods": {"on_each_member's_sign": {"agree": 3, "disagree": 0, "too_close_to_tell": 1}, "on_each_pair's_order": {"agree": 4, "disagree": 1, "too_close_to_tell": 1}}, "PBE0-D3(BJ) against ωB97M-V": {"on_each_member's_sign": {"agree": 3, "disagree": 0, "too_close_to_tell": 1}, "on_each_pair's_order": {"agree": 5, "disagree": 0, "too_close_to_tell": 1}, "mean_difference": -1.2, "mean_absolute_difference_as_percent_of_the_mean_size": 20.1, "mean_absolute_difference_in_changes_between_members_as_percent_of_their_mean_size": 25.5}, "r²SCAN-D4 against ωB97M-V": {"on_each_member's_sign": {"agree": 3, "disagree": 0, "too_close_to_tell": 1}, "on_each_pair's_order": {"agree": 6, "disagree": 0}, "mean_difference": -5.77, "mean_absolute_difference_as_percent_of_the_mean_size": 23.9, "mean_absolute_difference_in_changes_between_members_as_percent_of_their_mean_size": 17.4}, "ωB97M(2) against ωB97M-V": {"on_each_member's_sign": {"agree": 3, "disagree": 0, "too_close_to_tell": 1}, "on_each_pair's_order": {"agree": 4, "disagree": 1, "too_close_to_tell": 1}, "mean_difference": 11.2, "mean_absolute_difference_as_percent_of_the_mean_size": 47.1, "mean_absolute_difference_in_changes_between_members_as_percent_of_their_mean_size": 46.0}, "CCSD(T) against ωB97M-V": {"on_each_member's_sign": {"agree": 2, "disagree": 0, "too_close_to_tell": 1}, "on_each_pair's_order": {"agree": 3, "disagree": 0}, "mean_difference": 19.3, "mean_absolute_difference_as_percent_of_the_mean_size": 64.9, "mean_absolute_difference_in_changes_between_members_as_percent_of_their_mean_size": 50.2}}}]}